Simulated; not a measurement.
{"formula": "CoF2", "space_group": "P4_2/mnm", "property": "a first look at the mean thermal expansion and, from orthorhombic up, each axis's", "method": {"name": "quasi-harmonic phonons in a learned potential, starting from the crystal as relaxed in r²SCAN+U (U = 2.3 eV on Co)", "program": "the learned potential PET-OMat", "settings": {"potential": "PET-OMat"}, "run_in": "PET-OMat", "by_quantity": ["bulk modulus: PET-OMat, Reuss's bound at 300 K, on a structure that the potential relaxed and DFT didn't", "Grüneisen parameter: PET-OMat, quasi-harmonic to first order, on a structure that the potential relaxed and DFT didn't, at 300 K", "heat capacity: PET-OMat, quasi-harmonic to first order, at constant pressure, on a structure that the potential relaxed and DFT didn't, at 300 K", "linear thermal expansion: PET-OMat, quasi-harmonic to first order, on a structure that the potential relaxed and DFT didn't, at 300 K; a mean over directions", "mean linear thermal expansion: PET-OMat, quasi-harmonic to first order, on a structure that the potential relaxed and DFT didn't; a mean over directions"], "in_general": "The potential, not DFT, relaxes the crystal, whose phonons are calculated with it pulled and pushed. Grüneisen's relation gives the expansion, at the volume of 0 K. A potential's phonons can change erratically with strain. Which axis expands most is often wrong. The potential gives the forces and stresses. Our own scripts relax the crystal and take its compliance and force constants by finite differences, phonopy interpolates those, and the scripts sum over the modes.", "caveats": ["This first-order formula was chosen here over the full quasi-harmonic one because it matched measured expansions better, and this crystal may have been among those compared."]}, "caution": "Some of these results are doubtful; see the notes after them.", "values": {"mean_linear_thermal_expansion_at_300_K_by_a_learned_potential_in_10⁻⁶/K": 10.2, "mean_linear_thermal_expansion_from_300_to_1000_K_by_a_learned_potential_in_10⁻⁶/K": 11.9, "mean_Grüneisen_parameter_at_300_K_by_a_learned_potential": 0.96, "thermal_pressure_coefficient_at_300_K_by_a_learned_potential_in_MPa/K": 2.84, "Reuss_bulk_modulus_at_300_K_by_a_learned_potential_in_GPa": "90.8 (and 96.1 at 0 K without vibrations)", "heat_capacity_at_constant_pressure_at_300_K_by_a_learned_potential_in_J/(K·mol_of_atoms)": 22.0, "thermal_expansion_along_a_at_300_K_by_a_learned_potential_in_10⁻⁶/K": 9.3, "thermal_expansion_along_b_at_300_K_by_a_learned_potential_in_10⁻⁶/K": 9.3, "thermal_expansion_along_c_at_300_K_by_a_learned_potential_in_10⁻⁶/K": 12.1}, "structure": {"cell": {"a": 4.689, "c": 3.189}, "sites": [["Co", "2a", 0, 0, 0], ["F", "4f", 0.3042, 0.3042, 0]], "relaxed_in": "r²SCAN+U (U = 2.3 eV on Co)", "starting_structure": "a measured one from the Crystallography Open Database"}, "notes_on_the_results": {"notes": ["Thermal expansion, quasi-harmonic to first order, in the learned potential PET-OMat, which learned PBE. The potential itself relaxed the crystal, to 12.12 Å³ per atom, and every value here is for that structure, which DFT didn't relax. The phonons are on a dense mesh, with the crystal pulled and pushed a little. The axes are those of its cell in P4_2/mnm, with a = 4.77 and c = 3.19 Å. The values along them are very unsure: the length of our pulls alone can part two equivalent directions by 10 × 10⁻⁶/K, as it did when hcp Zr was treated as orthorhombic. It leaves out electrons, spins, defects, melting and other changes of phase, and any anharmonicity beyond the modes' shift with strain. PET-OMat learned the oxides and fluorides of Co with a Hubbard U. PET-OMat takes no spins as input, and learned mostly from parallel ones.", "At 300 K the mean linear coefficient is 10.2 × 10⁻⁶/K: 9.3 across c and 12.1 along c. The mean coefficient is 2.6 at 100 K, 7.9 at 200 K, 11.2 at 400 K, 11.8 at 500 K, 12.2 at 700 K, 12.5 at 1000 K and 12.6 at 1300 K, and averages 11.9 from 300 to 1000 K. The modes and the stiffness are kept as at 0 K, so a real crystal's coefficient usually rises further when hot.", "At 300 K the coefficient is the mean Grüneisen parameter, 0.96, times the heat capacity, 2.96 J/(K cm³), over three times the bulk modulus, 92.5 GPa by Reuss's bound, all at the volume that zero-point motion gives at 0 K. The first two multiply to the thermal pressure coefficient, by which the pressure rises at fixed volume: 2.84 MPa/K.", "The lowest third of the modes, at 130 cm⁻¹ on average and with 54% of their kinetic energy on F, have a Grüneisen parameter of −0.10, and add −0.4 × 10⁻⁶/K to the mean coefficient. For the middle third (242 cm⁻¹, 61% on F) those are 1.21 and 4.4, and for the highest (382 cm⁻¹, 85% on F) 2.02 and 6.2.", "If the cell were held, the thermal pressure would grow by 2.70 across c and 3.43 along c, in MPa/K. The compliances that turn that into strain, at the volume of 0 K, are S₁₁ + S₁₂ = 7.76, S₁₃ = −3.39 and S₃₃ = 8.85 per TPa.", "Zero-point motion changes the static crystal's volume by +0.93%, and warming to 300 K by a further +0.46%. That takes the bulk modulus from the static crystal's 96.1 GPa to 90.8. The heat capacity at 300 K is 21.8 J/(K·mol of atoms) at constant volume, and 22.0 at constant pressure."], "on_the_method": {"caveats": ["The phonons are on a dense mesh, with the crystal pulled and pushed a little. The axes are those of its cell in P4_2/mnm, with a = 4.77 and c = 3.19 Å. The values along them are very unsure: the length of our pulls alone can part two equivalent directions by 10 × 10⁻⁶/K, as it did when hcp Zr was treated as orthorhombic. It leaves out electrons, spins, defects, melting and other changes of phase, and any anharmonicity beyond the modes' shift with strain."]}}, "run_times": {"this_calculation": ["The learned potential PET-OMat, relaxation (6 atoms): 9 s on 4 vCPUs (AMD EPYC).", "The learned potential PET-OMat, relaxation, and quasi-harmonic phonons in supercells (6-atom unit cell): 79 s on 4 vCPUs (AMD EPYC).", "Together these used 5.9 vCPU-minutes."]}}